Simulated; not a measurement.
{"formula": "MnSnF6", "space_group": "Fm-3m", "property": "orbital make-up of the electronic states", "method": {"name": "r²SCAN+U (U = 1.7 eV on Mn), with Löwdin's projections of the states", "program": "our DFT code", "known_error": "In our tests on eleven compounds of Cr to Ni, VASP's U, which acts on other orbitals than our DFT code's, gave the d states 1 to 9 points more of the valence edge, in one made the lowest empty state another band's, and moved the d states' centre up by up to 0.4 eV and the anion's p down by up to 0.6 in the five where those were compared, while another choice of orbitals often changes a share by 10 to 60% of itself."}, "notes": ["Our DFT code projects the states on free atoms' orbitals, made orthogonal by Löwdin's method, and our own script averages over energy, so counts and shares are approximate.", "A shell's centre is the mean energy of the middle 80% of its filled states, over all its element's atoms, and its marks are the means around their 10% and 90% points. Its count includes its share of the bonds, so a formally empty shell has one too.", "What a shell has below the lowest energy that is counted, as in the 2s bands of N, O and F, is left out, so its count can be short.", "Energies are from the valence-band top, and states are counted down to −12 eV, or −17 for Sn 5s. A shell may have gaps between its marks, so its centre is a mean and needn't be a level. Weight in a distant band can pull a mark far out, and the centre too.", "The U lowers the filled states of the shell that it acts on and raises the empty ones, so these figures depend on its size.", "The shares of the highest filled and the lowest empty state are means over any states that are degenerate with them. Those within 0.3 eV can differ, since a flatter band nearby can outweigh that state.", "These states are calculated without spin–orbit coupling, which would split Sn 5p.", "The remaining notes are on the crystal's structure and ground state.", "In our tests on five chlorides and bromides, the gap in r²SCAN with a U was up to 1.5 eV too narrow. We have tested no fluoride, whose gap may be several eV too narrow.", "r²SCAN+U can choose the wrong magnetic order, or give one to a crystal that really has none."], "caution": "Some of these results are doubtful; see the notes after them.", "structure": {"cell": {"a": 8.143}, "sites": [["Mn", "4a", 0, 0, 0], ["Sn", "4b", 0.5, 0.5, 0.5], ["F", "24e", 0.258, 0, 0]], "relaxed_in": "r²SCAN+U (U = 1.7 eV on Mn)", "starting_structure": "a calculated one from the Alexandria database"}, "values": {"filled_shells": {"Mn 3d": {"electrons_per_atom": 5.1, "centre_eV": -1.6, "lower_mark_eV": -5.0, "upper_mark_eV": -0.3}, "Sn 5s": {"electrons_per_atom": 0.5, "centre_eV": -8.4, "lower_mark_eV": -8.6, "upper_mark_eV": -5.9}, "Sn 5p": {"electrons_per_atom": 0.6, "centre_eV": -5.81, "lower_mark_eV": -6.6, "upper_mark_eV": -3.7}, "F 2p": {"electrons_per_atom": 5.7, "centre_eV": -4.25, "lower_mark_eV": -6.5, "upper_mark_eV": -3.2}}, "shares_within_0.3_eV_of_the_valence_band_top_percent": {"Mn 3d": 73, "F 2p": 23, "the rest": 3}, "shares_within_0.3_eV_of_the_conduction_band_bottom_percent": {"Sn 5s": 45, "F 2p": 11, "Sn 5p": 1, "the rest": 43}, "shares_of_the_highest_filled_state_percent": {"Mn 3d": 70, "F 2p": 27, "the rest": 2}, "shares_of_the_lowest_empty_state_percent": {"Sn 5s": 44, "F 2p": 9, "the rest": 47}}, "ground_state": {"method": "r²SCAN+U", "program": "our DFT code", "energy_above_hull_meV_per_atom": 11, "magnetic_order": "antiferromagnetic"}, "notes_on_the_results": {"notes": ["The rest of the states lies in shells that aren't named, such as most elements' outer s, or in no orbital, as between the atoms. At the conduction-band bottom it is so large that the named shells are a poor description. Most metals' empty p shells aren't projected on, so their neighbours' counts and shares take in part of that weight.", "The remaining notes are on the crystal's structure and ground state.", "The crystal lies 11 meV per atom above another structure of this formula, one from the Materials Project in space group R-3."]}, "run_times": {"this_property": ["Our DFT code, r²SCAN+U single point with density of states (16 atoms, 75 k-points, 700-point k-mesh for the density of states, spin-polarised): 29 s on 16 vCPUs (AMD EPYC)."]}}